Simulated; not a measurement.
{"formula": "Fe5RhIr2", "space_group": "I4/mmm", "property": "electric field gradients and quadrupole couplings", "method": {"name": "r²SCAN", "program": "dft", "known_error": "These runs use the DFT code's usual PAW data, as the ground state did."}, "notes": ["The gradients are for atoms at rest. Vzz is the tensor's principal value of largest size. A coupling is the size of eQVzz/h, for the isotope's tabulated quadrupole moment Q (Stone, IAEA, INDC(NDS)-0833, 2021). A site's number counts its element's sites in the structure's order.", "Spin–orbit coupling is left out, which can move the gradients at and beside Ir. In our tests it moved some heavy elements' by next to nothing, and Bi's in Bi₂Se₃ by over half.", "The gradients are those of the magnetic state, whose order, uneven filling of the orbitals or slight distortion can give a site a gradient or an asymmetry that the structure's symmetry forbids. Where it makes a site's atoms differ, the largest is given. An NQR line leaves out the hyperfine field of that order, which would split it.", "The remaining notes are on the crystal's structure and ground state.", "The magnetic orders were compared without spin–orbit coupling, which is strong on Rh and Ir, and can change which is lowest.", "r²SCAN can give a metal moments that are too large, or that the real one lacks, and can choose the wrong order."], "caution": "Some of these results are doubtful; see the notes after them.", "values": {"sites": {"Fe1": {"Vzz_1e21_V_per_m2": 0.09, "asymmetry": 0.0}, "Fe2": {"Vzz_1e21_V_per_m2": 1.55, "asymmetry": 0.34}, "Rh": {"Vzz_1e21_V_per_m2": -1.77, "asymmetry": 0.0}, "Ir": {"Vzz_1e21_V_per_m2": -3.89, "asymmetry": 0.34, "Vzz_axis": "at right angles to c", "isotope": "191Ir", "quadrupole_coupling_size_MHz": 76.8, "highest_NQR_line_MHz": 39.1}}}, "structure": {"cell": {"a": 5.955, "c": 5.936}, "sites": [["Fe", "2a", 0, 0, 0], ["Fe", "8f", 0.25, 0.25, 0.25], ["Rh", "2b", 0, 0, 0.5], ["Ir", "4c", 0, 0.5, 0]], "relaxed_in": "r²SCAN", "starting_structure": "a calculated one from the Alexandria database"}, "ground_state": {"method": "r²SCAN", "program": "dft", "energy_above_hull_meV_per_atom": 0, "magnetic_order": "ferromagnetic"}, "notes_on_the_results": {"notes": ["By Löwdin's projections in the DFT code, Ir's d orbitals hold 8.16 electrons, and dxy + dx²−y² − (dxz + dyz)/2 − dz² is −0.03, with z along the axis of Vzz. These counts move charge from anions to cations, so they compare only between sites with like neighbours, and to about 0.03 electron. A positive imbalance makes Vzz more positive, but uneven p orbitals, which aren't counted, often outweigh it.", "The gradient at Ir is less sure than the known error says.", "At Fe1, Fe2 and Rh, a coarser mesh of k-points may change the gradient by up to a quarter, or by 0.04 × 10²¹ V/m² where it is small."]}, "run_times": {"this_property": ["r²SCAN single point with electric field gradients (8 atoms, 16×16×16 k-mesh, spin-polarised): 29 s on 16 vCPUs (Intel Xeon).", "r²SCAN single point with electric field gradients on a coarser k-mesh as a check (8 atoms, 1,944 k-points, spin-polarised): 3.6 min on 4 vCPUs (Intel Xeon).", "r²SCAN single point (8 atoms, 864 k-points, spin-polarised): 77 s on 4 vCPUs (AMD EPYC).", "Together these used 27 vCPU-minutes."]}}